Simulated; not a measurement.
{"fragment": "H", "formula": "H", "covered_by": "N*, 6 in the cell, or 5.9 a nm²", "face": "Ru(0001)", "about": "Part of a network of reactions for the thermal atomic layer deposition of Ru on itself. The slab was cut from the crystal at rev-vdW-DF2's lattice (a = 2.711, c = 4.276 Å), and is 6.4 Å thick, with its lowest 50% of atoms held. In rev-vdW-DF2's tests of this slab with Cl, CO and an adatom, a finer k-mesh than the energies' moved an energy of adsorption by up to 0.01 eV (0.5%), a wider cell (where the site was the same) by 0.01 eV (0.6%), and more held layers by 0.07 eV (3.3%), where the percentages are of those energies' mean size.", "method": "Plane-wave PAW DFT in our DFT code. rev-vdW-DF2 made the structures and vibrations, from starts that learned potentials proposed, and r²SCAN+rVV10, optB88-vdW and RPBE are single points on those structures. optB88-vdW is close kin to rev-vdW-DF2, so their agreement shows little. RPBE has no dispersion, so it binds large fragments too weakly, to the slab and to each other. A star marks what is adsorbed. Energies are electronic, with no zero-point energy unless they say so. PET-MAD ran with D3 dispersion. The slab is Ru64, with its lowest 32 atoms held, in a cell of 1.02 nm² by 20 Å, with a dipole correction. Its k-mesh is 2×2 shifted for structures and 3×3 shifted for energies, which are extrapolated from a Gaussian smearing of 0.2 eV. Each energy had a search for lower electronic states. rev-vdW-DF2's also tested for a magnet, and the other methods have spin only where it found one. In a bond or a structure the slab's atoms are marked (s) and the layer's (l), and z is from the slab's highest atom under the layer alone. Atoms count as bonded within 1.22 times the sum of their covalent radii plus 0.1 Å, and hollows of different stacking aren't told apart. Wavenumbers are with the slab held still, so by the reduced mass the stretch of a bond to one of its atoms is too low, by up to about half where that atom is much the lighter. The layer is held still too, so the stretch of a heavy atom's bond to one of its light atoms can be several times too low. The layer's copies are spectators, and whatever the equation names is added to them. Every structure has that same count, which stay whole on the slab but are arranged anew, and its energy is taken against the layer alone, as its own search arranged it, which needn't be the lowest way. What is added can squeeze the spectators into the rest of a small cell, which can cost more than on a wide face at this coverage. Only a metal atom that is added, bare or in a complex, may bond to spectators, and not if one of its ligands is their like. Any other bond to one counts as another species, and so as another step. Whether such a layer would form, or last at a process's temperature, isn't tested here.", "the_layer_alone_in_rev-vdW-DF2": {"copies_by_their_bonds": {"N to 3 Ru": 6}}, "known_errors": ["Against 9 binding energies of H, O and small molecules on Ru, Rh and Ir, derived from measurements, the mean absolute error was 0.33 eV (29% of the mean size) in rev-vdW-DF2, 0.49 (43%) in r²SCAN+rVV10, 0.33 (29%) in optB88-vdW and 0.29 (25%) in RPBE. In rev-vdW-DF2, all of them were too strong. RPBE's error is mostly that of NH₃ and two alkanes, which it binds too weakly or not at all. In rev-vdW-DF2, 7 differences between them of over 0.2 eV (0.61 on average) were 25% off, and 100% had the right sign. So rev-vdW-DF2 missed our pass mark (0.2 eV and 25%, with differences under 50% off and 85% right in sign). Trends between faces are barely tested. No measured case had a halogen, a precursor or a large ligand, or was on Mo or a compound.", "That check is of clean faces. Among spectators only two values were checked, water's binding among O on Ru and CO's barrier to burning among O on Rh (with 0.44 of a layer, against the measured 0.5), and the mean absolute error was 0.18 eV (20% of the mean size) in rev-vdW-DF2, 0.33 (37%) in r²SCAN+rVV10, 0.18 (21%) in optB88-vdW and 0.27 (30%) in RPBE. These are too few for a pass.", "A lower arrangement may exist. A fragment that is no step's reactant has seldom had such a start.", "Of 161 random states and tops on covered faces, a search twice as long from another seed found one lower by over 0.1 eV for 29 (18%), by 1.12 eV at most, and only a higher one for 25. It found one for 1 of the 2 that had none.", "In 14 random cases with no spin in the narrower cells, VASP's r²SCAN+rVV10 gave the saddles' heights over their two ends within 0.008 eV of this program's on average (1.0% of their mean size), and 0.04 eV at worst."], "search": "The learned potential PET-MAD relaxed 56 starts, and then 32 changes to the lowest. Another learned potential relaxed the lowest again. DFT relaxed 4 of the proposed structures.", "reaction": "0.5 H2(g) → H*", "its_energy_eV": {"covered": {"rev-vdW-DF2": -0.44, "r²SCAN+rVV10": -0.54, "optB88-vdW": -0.36, "RPBE": -0.28, "range": "0.26 eV, 64% of their mean size (0.18 eV without RPBE)", "signs": "agree"}, "clean": {"rev-vdW-DF2": -0.62, "r²SCAN+rVV10": -0.73, "optB88-vdW": -0.56, "RPBE": -0.47}}, "rise_from_the_clean_face_eV": {"rev-vdW-DF2": 0.18, "r²SCAN+rVV10": 0.19, "optB88-vdW": 0.19, "RPBE": 0.19, "range": "0.01 eV, 5% of their mean size (0.01 eV without RPBE)", "signs": "agree"}, "in_rev-vdW-DF2": {"bonded": "H to 3 Ru", "bonded_on_the_clean_face": "H to 3 Ru", "bonds_to_the_slab_Å": {"H1–Ru(s)": [1.88, 1.89, 1.91]}, "bader_charge_e": -0.21, "work_function_eV": {"the_layer_alone": 5.84, "with_it": 5.84}, "wavenumbers_cm-1": "732 741 1182", "to_the_nearest_spectators_Å": ["H1–N(l) 3.09", "H1–N(l) 3.11", "H1–N(l) 4.12"], "structure_Å": "H1 0.00 0.00 1.04; Ru(s) -1.28 0.81 -0.12; Ru(s) -0.03 -1.53 -0.07; Ru(s) 1.34 0.70 -0.06; N(l) -0.14 -3.09 1.04; N(l) 2.76 1.43 1.02; N(l) -4.04 -0.80 0.96"}, "run_times": ["a search for a fragment's layers with the learned potential PET-MAD (84 atoms): 798 s on 16 vCPUs (AMD EPYC).", "anneals by molecular dynamics, and relaxations with a learned potential, and not DFT (70 atoms): 89 s on one shared H100.", "relaxations with a learned potential, and not DFT, 2 runs (70 to 71 atoms): 1 s each on one shared H100.", "rev-vdW-DF2 relaxation of a slab in our DFT code, 8 runs (70 to 71 atoms): 25 to 243 s each on 16 vCPUs (AMD EPYC, Intel Xeon).", "rev-vdW-DF2 single point on a slab in our DFT code, with a search for lower electronic states, 4 runs (70 to 71 atoms): 21 to 418 s each on 16 vCPUs (AMD EPYC, Intel Xeon).", "a search for a fragment's poses with the learned potential PET-MAD (65 atoms): 41 s on 16 vCPUs (AMD EPYC).", "a search for a fragment's poses among spectators with the learned potential PET-MAD (71 atoms): 115 s on 16 vCPUs (Intel Xeon).", "r²SCAN+rVV10 single point on a slab in our DFT code, with a search for lower electronic states, 2 runs (70 to 71 atoms): 227 to 615 s each on 16 vCPUs (Intel Xeon).", "optB88-vdW single point on a slab in our DFT code, with a search for lower electronic states, 2 runs (70 to 71 atoms): 69 to 85 s each on 16 vCPUs (Intel Xeon).", "RPBE single point on a slab in our DFT code, with a search for lower electronic states, 2 runs (70 to 71 atoms): 46 to 106 s each on 16 vCPUs (AMD EPYC, Intel Xeon).", "rev-vdW-DF2 force constants of an adsorbate by finite differences in our DFT code (71 atoms): 148 s on 16 vCPUs (Intel Xeon)."]}